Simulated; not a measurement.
{"compound": "In(C9H15N2)(Me)2", "formula": "C11H21InN2", "g_per_mol": 296.1, "ligands_with_charges_guessed_from_their_bond_lengths": {"C9H15N2": "CC(C)(C)NCc1ccc[n-]1, bound by 2 N in the start", "Me": "[CH3-], bound by 1 C in the start"}, "crystal": "This packing is hypothetical. The start is the measured structure of Al(C9H15N2)(Me)2 (at 150 K, Huang et al., 2011, doi:10.1039/c1dt10442j; COD 7016215), with its Al replaced by In. A real crystal of the compound, if there is one, may pack or join in another way, which would probably make it less volatile. As it's used here, it's in P2_1/c and is made of molecules, with 4 C11H21InN2 in a primitive cell.", "method": "Plane-wave PAW DFT in VASP 6.6.1, at 520 eV, without spin–orbit coupling. rev-vdW-DF2 relaxed the crystal, with its cell and in its starting symmetry unless a mode at Γ proved clearly unstable, and the free molecule. r²SCAN-D4, r²SCAN+rVV10 and, in all but the dearest crystals, PBE0-D4 are single points on those structures. The compound is taken to stay this crystal and to evaporate whole: melting, other crystal forms, the loss of a ligand and decomposition weren't calculated, so a value doesn't show that it can be sublimed. Each molecule is in a cube that keeps it over 9 Å from its images, with a dipole correction. The crystal's k-mesh is 2×2×2 for its energies, in a primitive cell of 8.3×12.6×12.8 Å, and repeats over at least 10.5 Å for its relaxation. PBE0's exact exchange is cut off at 7 Å in both phases. No larger or smaller molecule was tried in the vapour. Its vibrations weren't calculated, so it has no vapour pressure, and the crystal's stability is untested.", "known_errors": ["In a check against measurements, rev-vdW-DF2 met our marks for enthalpies and temperatures, but missed our mark for changes between like compounds. They're mostly halides, carbonyls, cyclopentadienyls and β-diketonates, with no amide or alkoxide. Some vibrations, single points and gases' shapes were redone after its first scores.", "On 69 measured crystals the enthalpy's mean error was 13% in rev-vdW-DF2, 13% in r²SCAN-D4, 19% in r²SCAN+rVV10 and 11% in PBE0-D4, with biases of +8%, +3%, +17% and +3%. Part of that is the measurements', as two of one compound differ by 13% on average, in the 39 that have several. In rev-vdW-DF2 the change between 92 like pairs was off by 14 kJ/mol (81% of its mean size), with the right sign in 40 of the 53 changes of 10 kJ/mol or more.", "On 29, the kelvins at which a measured pressure is reached were off by 8%, 12%, 8% and 12%, in that order of methods, and the pressures by a mean 1.0, 1.6, 1.0 and 1.7 powers of ten. For the 16 metal-organics, hypothetical packings included, log10 of the calculated pressure over the measured one averaged +1.2, +1.9, +0.1 and +2.4, and 9 M(acac)3's entropies of sublimation were 12 to 20% too high, which r²SCAN+rVV10's high enthalpies offset.", "Hypothetical packings were off by 24% in 25 enthalpies and 15% in 6 temperatures, in rev-vdW-DF2. The worst temperature, ZrBr4's, was off by -44%.", "A second DFT program, our DFT code, repeated 44 early crystals' static energies on the same structures. It differed by a mean 1.5% in r²SCAN+rVV10, but was always lower in rev-vdW-DF2: by 4 to 7% for compounds with carbon, and by up to 18% for halides.", "In small crystals, 680 eV (six tested) or finer grids (five) moved the static energies by 0.6% at most. Another 3 Å on the least vacuum and the mesh's least repeat (eleven) moved them by up to 0.3%, or 2% in SbI3. A larger cell for the vibrations moved six crystals' entropies by up to 1.6%, and their lowest optical modes by up to 7%, but in 39 whose first cell had forces of over 0.04 eV/Å it moved the entropy by up to 6%, and in 17 of those a low mode by 10 to 58%. ", "For a random 30 early molecules of over 35 atoms, a longer search of the gas's shapes, from another seed, gained at most 0.6 kJ/mol (0.3% of the static energy). "], "spin": {"net_unpaired_electrons": "0", "about": "No other spin of the crystal's own molecule was calculated."}, "sublimation": [{"change": "In(C9H15N2)(Me)2, crystal → In(C9H15N2)(Me)2, gas", "static_energy_kJ_per_mol": {"rev-vdW-DF2": 116.1, "r²SCAN-D4": 111.0, "r²SCAN+rVV10": 121.5, "PBE0-D4": 111.3, "range": "10.5 kJ/mol, 9% of their mean size"}, "enthalpy_at_298_K_kJ_per_mol_guessed_as_2RT_less": {"rev-vdW-DF2": 111.2, "r²SCAN-D4": 106.0, "r²SCAN+rVV10": 116.5, "PBE0-D4": 106.4, "range": "10.5 kJ/mol, 10% of their mean size"}}], "parts_of_the_first_static_energy_kJ_per_mol": {"parting_the_rigid_molecules_in_rev-vdW-DF2": 127.1, "their_relaxing_in_the_gas_in_rev-vdW-DF2": -11.0, "the_D4_term_of_r²SCAN-D4": 58.2, "the_D4_term_of_PBE0-D4": 98.3}, "in_rev-vdW-DF2": {"mean_bonds_Å": {"relaxed_crystal": {"In–N": 2.265, "In–C": 2.174}, "gas": {"In–N": 2.285, "In–C": 2.171}}, "crystal": {"density_g_per_cm3": 1.5, "short_contacts_between_molecules_Å": {"C···H": 2.32, "H···H": 2.26, "N···H": 2.74, "In···C": 3.93}, "space_group": "P2_1/c", "hall_symbol": "-P 2ybc", "cell_Å_and_degrees": [8.301, 12.758, 13.637, 90.0, 114.777, 90.0], "fractional_sites": "In 0.3613 0.8690 0.2171; N 0.1156 0.8219 0.0824; N 0.1648 0.0068 0.2027; C 0.8776 0.7458 0.9504; C 0.8180 0.8351 0.9889; C 0.0607 0.7410 0.0094; C 0.9686 0.8788 0.0708; C 0.2163 0.0076 0.3975; C 0.0572 0.1574 0.2773; C 0.3812 0.1277 0.3267; C 0.9818 0.9630 0.1506; C 0.2024 0.0745 0.3010; C 0.3845 0.7679 0.3507; C 0.5513 0.9352 0.1628; H 0.7969 0.6923 0.8862; H 0.6819 0.8614 0.9645; H 0.1559 0.6856 0.0033; H 0.2360 0.0601 0.4658; H 0.3284 0.9525 0.4224; H 0.0939 0.9628 0.3802; H 0.0969 0.2128 0.3452; H 0.9310 0.1216 0.2682; H 0.0347 0.2007 0.2028; H 0.4891 0.0696 0.3469; H 0.4150 0.1806 0.3964; H 0.3755 0.1744 0.2573; H 0.9499 0.9301 0.2154; H 0.8840 0.0256 0.1111; H 0.2618 0.7721 0.3625; H 0.4983 0.7898 0.4257; H 0.4025 0.6866 0.3303; H 0.6321 0.8727 0.1504; H 0.6401 0.9909 0.2228; H 0.4796 0.9765 0.0858; H 0.1781 0.0551 0.1453"}, "gas": {"In(C9H15N2)(Me)2": {"search": "The learned potential OrbMol-v2 relaxed 16 shaken starts, with any groups turned, and no other isomer tried. DFT relaxed the shape that it has in the crystal's start, and the potential's lowest. They ended within 0.3 kJ/mol.", "ligand_atoms_at_bonding_distance": "In has 2 C and 2 N", "dipole_D": 5.42, "structure_Å": "In 1.136 0.143 0.153; N -0.368 1.393 1.090; N -0.951 -0.863 -0.482; C -1.774 2.486 2.480; C -2.555 1.812 1.503; C -0.444 2.197 2.200; C -1.658 1.155 0.668; C 0.019 -2.945 -1.277; C -0.745 -1.225 -2.932; C -2.433 -2.535 -1.601; C -1.871 0.316 -0.548; C -1.042 -1.882 -1.582; C 1.916 1.110 -1.627; C 1.946 -1.248 1.609; H -2.141 3.103 3.297; H -3.639 1.813 1.411; H 0.454 2.508 2.730; H -0.034 -3.759 -2.015; H -0.132 -3.383 -0.277; H 1.033 -2.516 -1.315; H -0.699 -2.000 -3.712; H 0.221 -0.699 -2.915; H -1.527 -0.509 -3.223; H -3.223 -1.807 -1.835; H -2.664 -2.998 -0.628; H -2.470 -3.324 -2.367; H -1.621 0.862 -1.475; H -2.929 0.011 -0.615; H 1.096 1.602 -2.168; H 2.420 0.398 -2.294; H 2.643 1.878 -1.327; H 2.601 -0.715 2.311; H 2.525 -2.047 1.127; H 1.119 -1.694 2.180; H -1.172 -1.348 0.400"}}}, "doubts": ["In is larger than Al, and has few and small ligands here, so the real compound may well form bridges, and be far less volatile."], "run_times": ["r²SCAN single point on a molecule, to choose its spin, in VASP (35 atoms): 57 s on 16 vCPUs (AMD EPYC).", "rev-vdW-DF2 relaxation of a crystal and its cell in VASP (140 atoms): 1,052 s on 16 vCPUs (AMD EPYC).", "single points on a crystal, up to r²SCAN+rVV10, in VASP (140 atoms): 756 s on 16 vCPUs (AMD EPYC).", "single points on a crystal, up to PBE0, in VASP (140 atoms): 4,482 s on 16 vCPUs (Intel Xeon).", "rev-vdW-DF2 single point on a molecule in its crystal's shape, in VASP (35 atoms): 114 s on 16 vCPUs (AMD EPYC).", "a search of a molecule's shapes, with the learned potential OrbMol-v2 (35 atoms): 44 s on 8 vCPUs (Intel Xeon).", "rev-vdW-DF2 relaxation of a molecule in VASP, 2 runs (35 atoms): 447 to 698 s each on 16 vCPUs (AMD EPYC, Intel Xeon).", "single points on a molecule, up to r²SCAN+rVV10, in VASP (35 atoms): 329 s on 16 vCPUs (AMD EPYC).", "single points on a molecule, up to PBE0, in VASP (35 atoms): 114 s on 16 vCPUs (AMD EPYC)."]}